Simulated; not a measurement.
{"formula": "Sm3IrO7", "space_group": "Pm", "property": "Mössbauer parameters", "of": {"nucleus": "193Ir"}, "method": {"name": "r²SCAN", "program": "our DFT code", "known_error": "These runs use our DFT code's usual PAW data, as the ground state did."}, "notes": ["The hyperfine field rests on the calculated magnetic order, leaves out its orbital and dipolar parts, which can be as large, and isn't given as a value. It has hardly been tested at this nucleus, and may be several times off.", "Spin–orbit coupling is left out, which can move the gradients at and beside Ir. In our tests it moved some heavy elements' by next to nothing, and Bi's in Bi₂Se₃ by over half.", "The gradients are those of the magnetic state, whose order, uneven filling of the orbitals or slight distortion can give a site a gradient or an asymmetry that the structure's symmetry forbids.", "The gradient at Ir depends on how its open d shell is filled, which spin–orbit coupling, left out here, can change. In our tests on four salts of Fe with nearly degenerate d orbitals, the splittings were mostly 1.6 to 3 times too large.", "Where the asymmetry is near 1, the signs and Vzz's axis say little.", "The remaining notes are on the crystal's structure and ground state.", "The crystal's structure is within 0.1 Å of space group Amm2.", "Sm is calculated as trivalent, with its 4f electrons held in the core, so their moment and levels are left out. Its PAW file is pslibrary's, regenerated with an added f projector that was set by agreement with VASP.", "Sm's empty 4f level may really lie below the conduction band, and narrow the gap.", "The ground state's values with spin–orbit coupling are our DFT code's without it, plus the changes that VASP finds in r²SCAN, since our DFT code can't add it with our PAW files that hold 4f electrons in the core.", "The magnetic orders were compared without spin–orbit coupling, which is strong on Ir, and can change which is lowest.", "r²SCAN can choose the wrong magnetic order, or give one to a crystal that really has none."], "caution": "The crystal's structure or ground state is in some doubt; see the notes after the results.", "structure": {"cell": {"a": 6.514, "b": 7.409, "c": 6.598, "beta": 110.17}, "sites": [["Sm", "1a", 0, 0, 0], ["Sm", "1a", 0.4374, 0, 0.5607], ["Sm", "1b", 0.0452, 0.5, 0.1458], ["Sm", "1b", 0.5935, 0.5, 0.6074], ["Sm", "2c", 0.5547, 0.2471, 0.1165], ["Ir", "2c", 0.0136, 0.2517, 0.5728], ["O", "1a", 0.1055, 0, 0.6699], ["O", "1a", 0.3648, 0, 0.1954], ["O", "1a", 0.6261, 0, 0.9198], ["O", "1b", 0.4145, 0.5, 0.239], ["O", "1b", 0.6681, 0.5, 0.9675], ["O", "1b", 0.9176, 0.5, 0.4743], ["O", "2c", 0.0591, 0.291, 0.8787], ["O", "2c", 0.3123, 0.2933, 0.6073], ["O", "2c", 0.7005, 0.2108, 0.5148], ["O", "2c", 0.9462, 0.2124, 0.2545]], "relaxed_in": "r²SCAN", "starting_structure": "a calculated one from the Materials Project"}, "values": {"sites": {"Ir": {"isomer_shift_mm_per_s": -0.06, "quadrupole_splitting_mm_per_s": 4.72, "Vzz_1e21_V_per_m2": 27.7, "asymmetry": 0.82, "Vzz_axis": "at 31° to its shortest bond (to O)", "contact_hyperfine_field_T": null}}}, "ground_state": {"method": "r²SCAN", "program": "our DFT code", "energy_above_hull_meV_per_atom": 2, "magnetic_order_without_4f_moments": "antiferromagnetic"}, "notes_on_the_results": {"notes": ["The parameters are for atoms at rest. Velocities are for the γ ray of 73 keV. The splitting has the sign of eQVzz, for the ground level's tabulated quadrupole moment Q of +751 mb (Stone, IAEA, INDC(NDS)-0833, 2021).", "At Ir the calculation gives a contact hyperfine field of size 61.0 T.", "By Löwdin's projections in our DFT code, Ir's d orbitals hold 6.75 electrons, and dxy + dx²−y² − (dxz + dyz)/2 − dz² is +0.46, with z along the axis of Vzz. These counts move charge from anions to cations, so they compare only between sites with like neighbours, and to about 0.03 electron. A positive imbalance makes Vzz more positive, but uneven p orbitals, which aren't counted, often outweigh it.", "The isomer shift is against Ir metal, from the density at the nucleus by a straight line that is fitted to the measured shifts of 7 sites. So few sites make the known error itself unsure, and five of them are complex ions, which we calculated in salts of our own choice. Any hyperfine field from the 4f moments of Sm is left out.", "The remaining notes are on the crystal's structure and ground state.", "The crystal's relaxation began in space group Cmcm with 22 atoms in the primitive cell, and didn't keep that symmetry.", "The pattern of the opposed spins is in doubt, since the order that was lowest in rougher runs seems to lack a change of structure by which the ground state gained.", "The ground state's band edges weren't searched for again with spin–orbit coupling, so its gap with that may be too wide.", "Without a U, the gap in r²SCAN of a compound with moments on an open d shell can be several times too narrow.", "By the formula's charges, its Ir has four 5d electrons, and in an octahedron spin–orbit coupling usually leaves such an ion with no moment (J = 0). So the real crystal may well have no moments on Ir, and no order of them. In our tests K₂OsBr₆ and Ba₂YIrO₆ kept their moments even with the coupling, though both are really non-magnetic (Warzanowski et al., doi:10.1103/PhysRevB.108.125120, 2023; and Hammerath et al., arXiv:1707.06027, 2017)."]}, "run_times": {"this_property": ["Our DFT code, r²SCAN single point with electric field gradients (44 atoms, 192 k-points, spin-polarised): 5.2 min on 16 vCPUs (AMD EPYC).", "Our DFT code, r²SCAN single point (44 atoms, 192 k-points, spin-polarised): 15 min on 16 vCPUs (AMD EPYC).", "Together these used 5.3 vCPU-hours."]}}